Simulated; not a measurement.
{"formula": "Pb2HgO2Cl2", "space_group": "C2/m", "property": "lattice thermal conductivity", "of": {"temperature_K": 300}, "method": {"name": "the phonons' Boltzmann equation with three-phonon, four-phonon and isotope scattering, and wave-like tunnelling between branches, on forces from r²SCAN+rVV10", "program": "The DFT code, phono3py 4.13 and FourPhonon 1.3, with our own scripts for the force constants", "known_error": "In our test of r²SCAN+rVV10 near 300 K on 14 crystals of layers or chains, and none of molecules, it was typically a factor of 1.4 from the measured value, and mostly too high."}, "notes": ["The crystal is taken as perfectly ordered, and any mixing of its elements on one kind of site, as in a solid solution, would usually lower the conductivity, and greatly if their masses differ widely.", "The conductivity is a mean over directions, for the perfect lattice as it is at 0 K, whether or not that survives to this temperature.", "The force constants were fitted to the forces in 206 randomly displaced supercells, with Born charges found by perturbation theory with r²SCAN.", "Across weak bonds the value is the least sure: in three layered crystals, other random supercells moved it by 11 to 24%, and the ratio of the best direction to the worst by up to 37%.", "The strongest bonds set the cubic forces' share, which says little of a loosely held atom.", "The carriers' medians are weighted by the heat that each mode carries, and that of the free path needn't be the product of the other two. These medians follow whichever modes still carry the heat, so more scattering can raise them.", "Branches are counted from the lowest at each wavevector.", "The phonons' mesh has 1,530 wavevectors, and a listed mode's share of the heat is that of all its equivalent wavevectors together. The modes nearest Γ also stand for the longer waves that the mesh misses, so their shares, and those of the lowest frequencies, depend on the mesh. The four-phonon rates are sampled at random, so the lifetime and share of a mode that is scattered mostly that way can be far off.", "Tunnelling between branches is in the conductivity, and is left out of the shares of the heat and of the medians.", "Wavevectors q are in the reciprocal axes of the conventional cell.", "The vibrations are calculated without spin–orbit coupling, which can shift them with such heavy atoms.", "The remaining notes are on the crystal's structure and ground state.", "The gap in r²SCAN+rVV10 is typically 20 to 30% too narrow, by our tests.", "With spin–orbit coupling a gap in r²SCAN+rVV10 is usually too narrow, so it needn't be nearer the real one than the gap without."], "caution": "Some of these results are doubtful; see the notes after them.", "structure": {"cell": {"a": 11.723, "b": 3.907, "c": 7.841, "beta": 123.06}, "sites": [["Pb", "4i", 0.18, 0, 0.753], ["Hg", "2a", 0, 0, 0], ["O", "4i", 0.1933, 0, 0.0653], ["Cl", "4i", 0.4314, 0, 0.662]], "relaxed_in": "r²SCAN+rVV10", "starting_structure": "a calculated one from the Materials Project"}, "values": {"conductivity_W_per_m_K": 0.99, "conductivity_by_axis_W_per_m_K": {"a": 1.2, "b": 1.1, "c": 0.8}, "principal_conductivities_W_per_m_K": [0.61, 1.1, 1.2], "isotopically_pure_conductivity_W_per_m_K": 0.99, "conductivity_in_100_nm_grains_W_per_m_K": 0.87, "conductivity_by_axis_within_one_100_nm_grain_W_per_m_K": {"a": 1.1, "b": 1.0, "c": 0.7}, "frequency_below_which_heat_is_carried_in_100_nm_grains_cm-1": {"50%": 41, "90%": 298}, "percent_of_heat_by_the_lowest_three_branches_in_100_nm_grains": 58, "lattice_thermal_diffusivity_mm2_per_s": 0.56, "isochoric_heat_capacity_MJ_per_m3_K": 1.76, "heat_carriers": {"median_free_path_nm": 4.9, "median_speed_km_per_s": 1.3, "median_lifetime_ps": 4.1, "percent_of_heat_capacity_that_carries_half_the_heat": 3.0}, "frequency_below_which_heat_is_carried_cm-1": {"50%": 36, "90%": 282}, "percent_of_heat_by_frequency_cm-1": {"0 to 50": 63, "50 to 100": 19, "100 to 150": 6, "150 to 200": 1, "200 to 250": 0, "250 to 300": 4, "300 to 350": 4, "over 350": 5}, "percent_of_heat_by_branch": {"1": 18, "2": 25, "3": 21, "4": 4, "5": 4, "6": 5, "7 to 21": 25}, "modes_that_carry_the_most_heat": [{"branch": 3, "at": "q = (0, 1/17, 0)", "equivalent_wavevectors": 2, "frequency_cm-1": 15, "speed_km_per_s": 2.9, "lifetime_ps": 46, "percent_of_heat": 2.8}, {"branch": 2, "at": "q = (1/5, 0, 0)", "equivalent_wavevectors": 2, "frequency_cm-1": 9, "speed_km_per_s": 1.8, "lifetime_ps": 70, "percent_of_heat": 1.9}, {"branch": 2, "at": "q = (0, 1/17, 1/9)", "equivalent_wavevectors": 4, "frequency_cm-1": 10, "speed_km_per_s": 1.3, "lifetime_ps": 74, "percent_of_heat": 1.8}, {"branch": 1, "at": "q = (0, 1/17, 0)", "equivalent_wavevectors": 2, "frequency_cm-1": 6, "speed_km_per_s": 1.3, "lifetime_ps": 140, "percent_of_heat": 1.7}, {"branch": 3, "at": "q = (0, 0, 1/9)", "equivalent_wavevectors": 2, "frequency_cm-1": 15, "speed_km_per_s": 2.5, "lifetime_ps": 26, "percent_of_heat": 1.4}, {"branch": 3, "at": "q = (1/5, 1/17, −1/9)", "equivalent_wavevectors": 4, "frequency_cm-1": 23, "speed_km_per_s": 2.8, "lifetime_ps": 11, "percent_of_heat": 1.2}, {"branch": 3, "at": "q = (0, 1/17, 1/9)", "equivalent_wavevectors": 4, "frequency_cm-1": 21, "speed_km_per_s": 2.6, "lifetime_ps": 13, "percent_of_heat": 1.2}, {"branch": 3, "at": "q = (1/5, 1/17, 0)", "equivalent_wavevectors": 4, "frequency_cm-1": 24, "speed_km_per_s": 2.8, "lifetime_ps": 10, "percent_of_heat": 1.1}], "heat_capacity_weighted_anharmonic_linewidth_percent_of_frequency": 5.8, "that_linewidth_without_four_phonon_scattering_percent": 3.8, "cubic_forces_at_classical_thermal_displacements_percent_of_harmonic": 20, "four_phonon_percent_of_heat_carrying_phonons_scattering": 25, "tunnelling_percent_of_conductivity": 18}, "ground_state": {"method": "r²SCAN+rVV10", "program": "dft", "energy_above_hull_meV_per_atom": 0, "magnetic_order": "none"}, "notes_on_the_results": {"notes": ["The direction of the lowest principal value lies 1° from the normal to a and b.", "The conductivity would be 32% higher without four-phonon scattering, and 1% lower in the relaxation-time approximation.", "Our own correction for the longest sound waves, which phono3py's mesh samples poorly, gives 8% of the conductivity.", "The grains' walls are taken to scatter every phonon. The conductivity in grains includes 0.17 W/(m K) of tunnelling, which was calculated again with the walls' scattering added to the modes' widths. The values by axis within one grain include tunnelling.", "Tunnelling isn't calculated again for the mean values without four-phonon scattering and with one isotope of each element, but is held at 0.17 W/(m K).", "By the fitted force constants, the lowest optical mode at Γ is 51 cm⁻¹, moving the atoms mostly along a, with 81% of its kinetic energy on Cl and 11% on Pb; and the lowest mode of the waves that double the cell, at q = (0, 0, 1/2), is 19 cm⁻¹, moving the atoms mostly along a, with 64% of its kinetic energy on Pb and 30% on Hg. Under 40 cm⁻¹ the fit can be off by tens of cm⁻¹, and can hide a weak instability. A mode can be low because its atoms are heavy, so these shares needn't show which atom is held most loosely.", "At 300 K its phonons are strongly damped. Heat then also shifts their frequencies, which is left out, and can change the value by a third or more.", "A separate calculation of its harmonic spectrum, by frozen waves, found no imaginary mode at its own wavevectors."]}, "run_times": {"this_property": ["Drawing of randomly displaced supercells: 1 s on 4 vCPUs (Intel Xeon).", "r²SCAN+rVV10 single point, 158 runs: from 8 s (21 atoms, 2×2×2 k-mesh) to 20 s (28 atoms, 2×2×2 k-mesh) on 4 vCPUs (AMD EPYC), summing to 35 min.", "r²SCAN+rVV10 single point, 52 runs (35 atoms): from 7 s (2×2×2 k-mesh) to 12 s (8 k-points) on 16 vCPUs (AMD EPYC), summing to 8.2 min.", "r²SCAN DFPT permittivity and Born charges with their ground state (7 atoms, 108 k-points, further k-points of its own for the field's response): 12 s on 16 vCPUs (AMD EPYC).", "phono3py and FourPhonon, phonon Boltzmann transport with three-phonon scattering and randomly sampled four-phonon processes, after a fit of force constants to given forces (7 atoms, 1,530 three-phonon q-points): 7.9 min on 16 vCPUs (Intel Xeon).", "Together these used 6.7 vCPU-hours."]}}